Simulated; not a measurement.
{"formula": "SrO", "space_group": "Fm-3m", "property": "the optical frequencies, with the atoms that move in each", "method": {"name": "lattice dynamics at Γ, starting from the crystal as relaxed in BLYP", "program": "our DFT code", "run_in": "BLYP", "as_run": ["Our DFT code calculated the vibrations at Γ by perturbation theory in BLYP, for the relaxed crystal."], "in_general": "The harmonic frequencies at the zone centre of the primitive cell are calculated in the ground state's own method and magnetic order, for a metal or an insulator. They leave out the longitudinal shift, anharmonicity and the rest of the zone, so they can't show that a crystal is stable. Against 15 or more crystals' measurements, r²SCAN's and HSE06's highest frequency was typically 2 or 3% off, more if soft. Our DFT code gives the force constants, or VASP the forces on displaced atoms, from which our own scripts take them. The scripts impose the crystal's symmetry and the acoustic sum rule, and find the modes."}, "notes": ["Our DFT code calculated the vibrations at Γ by perturbation theory in BLYP, for the relaxed crystal."], "values": {"lowest_optical_vibration_at_Γ_in_cm⁻¹": 184, "highest_vibration_at_Γ_without_the_longitudinal_shift_in_cm⁻¹": 184}, "structure": {"cell": {"a": 5.248}, "sites": [["Sr", "4a", 0, 0, 0], ["O", "4b", 0.5, 0.5, 0.5]], "relaxed_in": "BLYP", "starting_structure": "a measured one from the Crystallography Open Database"}, "notes_on_the_results": {"notes": ["Optical vibrations at Γ in cm⁻¹: 184 (×3). Its kinetic energy is 85% O and 15% Sr. In a polar crystal these are the transverse frequencies.", "Each element's frequency in cm⁻¹, if one of its atoms moved in every primitive cell, all in step, with the other atoms held, as a root mean square over sites and directions: Sr 72 and O 169. That leaves out the forces between an atom and its own copies, the nearest 3.7 Å away, so an atom that moved alone could be far faster. The root mean square of all the frequencies at Γ, with the three acoustic ones as zero, is 130 cm⁻¹."]}, "run_times": {"this_calculation": ["Our DFT code, BLYP DFPT Γ-point phonons with their ground state (2 atoms, 6×6×6 k-mesh): 2 s on 4 vCPUs (Intel Xeon)."]}}